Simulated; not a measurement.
{"material": "amorphous SiO₂/largely crystalline HfO₂ with an oxide layer of 75% Ta and 25% Zr", "family": "dipole layers between amorphous silica and largely crystalline hafnia", "design": {"dopant": "Zr", "codopant": "Ta", "share": 75}, "added_cations_1e14_per_cm2": {"Ta": 5.44, "Zr": 1.81}, "method": "Learned potentials made this structure. NEP89 quenched the two films, and PET-MAD relaxed them, and then, with every mass set to 25 u, melted the middle of the stack at 5000 K, held it at 3200 K for 4.5 ps, cooled it to 1400 K in 9 ps and then to 100 K, and relaxed it. r²SCAN at 500 eV (PAW, Γ point, dipole correction) then relaxed it for up to 12 steps, towards 0.12 eV/Å. Atoms tagged 0 stayed where the potentials put them, and those tagged 2 moved as one body. The undoped stacks' and crystalline oxides' values were calculated beforehand in the DFT code, with the same PAW files. A threshold shift is the vacuum step of a blank, which is the same stack with a layer of HfO₂, less this stack's.", "check_against_measurements": "This method missed its check: for six elements, differences between mean shifts were 0.32 V off, where 0.25 was allowed and predicting no change gives 0.44. That supports a large change's direction, and not its size. The other quantities are unchecked. No measured shift was compared for Zr.", "limits": "There is no silicon channel, gate metal or fixed charge, and the layer was put at the interface by hand. The potentials have no explicit long-range electrostatics. PET-MAD's energies favour large dipoles more than r²SCAN's do, so it probably exaggerates differences between layers. The slab's free faces can set its gap. The melt's height is fixed by an assumed volume for each oxide, which the added thickness mostly repeats.", "note": "This is one small glass. Its step scatters from glass to glass by 0.6 to 1.2 V, depending on the layer, so only the mean of many is a prediction. A state's shares are as the DFT code divides it among the atoms, and another division would give other shares.", "zero_of_the_shifts": "The blank only adds HfO₂ to HfO₂, which should shift nothing, yet its vacuum step lies 0.26 ± 0.05 V from that of the stack with no layer, for an unknown cause. So the zero of these shifts is unsure by about that much, and those from the blank were mostly more negative than the measured ones. This layer's mean shift is negative from the blank and positive from the stack with no layer, so the calculation doesn't show which way it moves a threshold.", "threshold_shift_of_all_cells_V": {"mean": -0.092, "standard_error": 0.071, "cells": 126, "mean_from_the_stack_with_no_layer": 0.18}, "r2SCAN": {"vacuum_step_hafnia_less_silica_eV": -2.237, "slab_gap_eV": 3.34, "highest_filled_state_shares": {"O": 0.96, "Si": 0.03, "Hf": 0.0, "Ta": 0.01, "Zr": 0.01}, "lowest_empty_state_shares": {"O": 0.34, "Si": 0.0, "Hf": 0.1, "Ta": 0.47, "Zr": 0.09}, "threshold_shift_V": 0.823, "largest_force_left_eV_per_angstrom": 0.108, "dopants": {"Ta": {"effective_coordination_number": 4.89, "oxygen_bond_angstrom": 1.929, "share_of_its_oxygens_on_Si": 0.33, "share_of_its_oxygens_on_Hf": 0.48}, "Zr": {"effective_coordination_number": 4.47, "oxygen_bond_angstrom": 2.029, "share_of_its_oxygens_on_Si": 0.33, "share_of_its_oxygens_on_Hf": 0.33}}, "Si_O_Si_bridges": 42, "oxygens_on_one_Si": 12, "O_O_bonds": 0}, "structure_from_the_learned_potentials": {"cell_angstrom": [10.5, 10.5, 30.0], "elements": "O O O O O Si Si O Si Si Si O Si Si O O O Si O Si Si O O Si Si Si O O O O O Si O O O O O O O O Si O O O Si O O O O O O O O Si O O O Si Si O Si Si Si O Si O Si O O O O O Hf O O O Hf O Hf O O O O O O O Hf O O O Hf Hf O O O O Hf O O O O O O Hf Hf O Hf O Hf O O Hf O O Hf Hf O O Hf O Hf O Hf O Hf O Hf O O Hf O Hf O O Hf O O O O O O O Hf Hf Ta Ta O O Ta O O O O O O O O O O O O Ta O Ta O O O Zr O Zr Ta", "tags": "101011000000111100101101001100010011001110100001010111001011010010110110211222221212112212212221212111111112222111222112211211122212121221211211111111111111111111111111111", "positions_angstrom": [[0.636, 6.129, 12.885], [6.463, 9.793, 5.416], [7.132, 3.165, 11.148], [7.145, 3.904, 5.797], [4.751, 3.856, 10.704], [9.384, 0.723, 9.159], [5.062, 9.721, 6.254], [4.737, 3.018, 6.34], [2.286, 0.317, 6.334], [1.471, 7.931, 7.603], [6.609, 5.971, 8.689], [3.157, 4.156, 8.07], [2.13, 5.971, 12.233], [8.626, 3.225, 11.799], [1.372, 8.182, 9.19], [4.792, 1.019, 15.324], [5.326, 6.929, 8.315], [5.747, 4.28, 6.532], [3.041, 5.34, 13.408], [3.699, 2.698, 7.53], [0.74, 9.004, 10.428], [4.813, 1.179, 11.124], [3.79, 0.089, 5.698], [4.662, 2.591, 15.755], [8.681, 3.822, 6.365], [6.807, 9.943, 8.683], [10.08, 10.006, 9.919], [4.576, 9.199, 11.717], [4.597, 8.189, 6.144], [6.177, 4.528, 8.083], [0.676, 4.201, 8.709], [4.17, 2.391, 10.275], [8.748, 3.639, 7.985], [8.982, 10.395, 5.477], [8.569, 4.187, 13.09], [6.724, 5.72, 10.257], [1.889, 9.407, 7.045], [8.011, 6.479, 7.968], [9.934, 2.071, 9.803], [7.762, 0.732, 9.095], [2.154, 4.176, 9.472], [4.516, 2.015, 8.749], [8.961, 1.684, 12.24], [9.978, 0.842, 7.693], [9.97, 1.032, 6.077], [5.452, 10.163, 7.793], [8.366, 7.775, 5.654], [2.56, 2.75, 10.228], [2.732, 6.909, 7.35], [2.737, 7.477, 12.092], [0.962, 0.732, 5.47], [7.98, 2.061, 17.076], [1.902, 9.749, 11.333], [3.074, 9.036, 12.254], [9.45, 2.54, 5.718], [2.49, 1.681, 7.207], [6.126, 5.145, 12.596], [7.912, 9.303, 5.995], [5.677, 10.304, 11.38], [6.377, 9.472, 10.141], [9.066, 6.73, 6.709], [6.168, 4.459, 11.139], [4.341, 6.862, 7.005], [4.889, 5.607, 6.1], [8.347, 0.359, 13.008], [9.337, 5.275, 6.027], [9.787, 3.579, 9.249], [6.797, 0.143, 12.498], [0.046, 7.358, 7.039], [2.164, 5.283, 10.698], [9.41, 4.197, 10.706], [7.828, 9.237, 7.629], [9.482, 9.373, 23.044], [8.704, 5.846, 20.879], [3.06, 2.662, 16.147], [0.095, 0.623, 22.765], [6.814, 7.622, 24.135], [5.662, 2.372, 24.574], [4.223, 2.371, 23.055], [2.854, 9.364, 24.517], [6.695, 9.33, 20.672], [0.41, 5.873, 24.58], [3.483, 1.214, 18.629], [5.663, 5.876, 24.574], [1.287, 2.393, 20.729], [8.952, 3.766, 18.687], [6.814, 4.123, 24.14], [2.853, 5.867, 24.528], [3.995, 9.586, 20.703], [0.096, 4.121, 22.768], [9.479, 2.373, 23.047], [2.435, 4.114, 20.473], [2.817, 0.621, 22.569], [5.343, 4.121, 22.758], [2.854, 2.363, 24.533], [5.008, 9.353, 17.088], [9.481, 5.873, 23.043], [9.056, 0.542, 18.953], [0.41, 2.37, 24.584], [5.986, 6.515, 14.749], [7.873, 8.976, 16.458], [1.414, 5.791, 20.361], [9.169, 2.394, 20.901], [5.119, 2.413, 19.243], [2.437, 7.509, 20.365], [10.292, 9.436, 17.093], [0.027, 9.371, 19.233], [5.344, 7.619, 22.749], [4.225, 5.869, 23.054], [2.82, 7.609, 22.569], [8.101, 2.376, 24.512], [7.921, 7.695, 20.491], [6.646, 2.41, 20.656], [3.85, 7.626, 18.947], [1.562, 7.618, 24.154], [1.561, 4.118, 24.16], [8.07, 4.123, 22.555], [1.45, 3.21, 18.395], [1.333, 8.233, 16.403], [8.07, 0.627, 22.555], [6.811, 0.623, 24.138], [1.388, 8.03, 18.518], [2.554, 0.638, 20.492], [8.101, 9.373, 24.505], [4.852, 5.857, 18.85], [3.933, 2.261, 20.944], [7.64, 0.597, 20.446], [2.818, 4.11, 22.576], [0.411, 9.37, 24.581], [4.227, 9.369, 23.046], [9.12, 9.455, 12.832], [1.563, 0.619, 24.156], [6.099, 0.586, 19.029], [0.098, 7.623, 22.76], [7.942, 4.022, 20.461], [5.663, 9.373, 24.568], [8.102, 5.876, 24.507], [1.432, 9.323, 20.743], [8.072, 7.62, 22.552], [3.86, 4.057, 19.083], [3.976, 5.886, 20.883], [5.341, 0.623, 22.753], [10.315, 2.258, 19.198], [5.265, 9.148, 19.119], [1.985, 1.706, 17.324], [8.755, 7.428, 17.028], [4.378, 5.646, 16.997], [10.464, 7.917, 11.303], [7.43, 3.804, 17.249], [7.526, 4.134, 15.43], [7.788, 5.864, 17.199], [5.567, 2.894, 17.14], [8.602, 6.836, 13.983], [2.36, 10.304, 16.422], [0.156, 1.599, 16.821], [1.13, 0.592, 18.94], [6.454, 4.354, 19.018], [3.279, 9.641, 13.76], [8.458, 0.693, 14.601], [0.659, 8.511, 14.458], [9.117, 7.808, 18.858], [10.088, 7.757, 13.161], [6.362, 7.304, 19.233], [7.369, 5.393, 14.001], [3.207, 7.832, 15.679], [9.222, 9.328, 20.908], [10.382, 6.823, 16.373], [8.885, 0.36, 16.455], [4.912, 3.829, 14.796], [4.204, 5.764, 15.011], [3.952, 9.753, 15.591]]}, "structure_after_r2SCAN": {"cell_angstrom": [10.5, 10.5, 30.0], "elements": "O O O O O Si Si O Si Si Si O Si Si O O O Si O Si Si O O Si Si Si O O O O O Si O O O O O O O O Si O O O Si O O O O O O O O Si O O O Si Si O Si Si Si O Si O Si O O O O O Hf O O O Hf O Hf O O O O O O O Hf O O O Hf Hf O O O O Hf O O O O O O Hf Hf O Hf O Hf O O Hf O O Hf Hf O O Hf O Hf O Hf O Hf O Hf O O Hf O Hf O O Hf O O O O O O O Hf Hf Ta Ta O O Ta O O O O O O O O O O O O Ta O Ta O O O Zr O Zr Ta", "tags": "101011000000111100101101001100010011001110100001010111001011010010110110211222221212112212212221212111111112222111222112211211122212121221211211111111111111111111111111111", "positions_angstrom": [[0.409, 6.045, 12.814], [6.463, 9.793, 5.416], [7.069, 3.089, 11.052], [7.145, 3.904, 5.797], [4.658, 3.788, 10.665], [9.396, 0.712, 9.161], [5.062, 9.721, 6.254], [4.737, 3.018, 6.34], [2.286, 0.317, 6.334], [1.471, 7.931, 7.603], [6.609, 5.971, 8.689], [3.157, 4.156, 8.07], [1.915, 5.837, 12.196], [8.528, 3.12, 11.782], [1.357, 8.148, 9.196], [4.122, 0.642, 15.506], [5.326, 6.929, 8.315], [5.747, 4.28, 6.532], [2.717, 5.095, 13.376], [3.699, 2.698, 7.53], [0.651, 8.91, 10.429], [4.625, 1.074, 11.1], [3.79, 0.089, 5.698], [3.943, 2.215, 15.849], [8.681, 3.822, 6.365], [6.807, 9.943, 8.683], [10.077, 9.988, 9.913], [4.452, 9.106, 11.775], [4.597, 8.189, 6.144], [6.177, 4.528, 8.083], [0.676, 4.201, 8.709], [4.075, 2.322, 10.256], [8.748, 3.639, 7.985], [8.982, 10.395, 5.477], [8.379, 4.0, 13.136], [6.672, 5.674, 10.269], [1.889, 9.407, 7.045], [8.011, 6.479, 7.968], [9.952, 2.06, 9.805], [7.77, 0.697, 9.148], [2.136, 4.13, 9.442], [4.516, 2.015, 8.749], [8.835, 1.568, 12.224], [9.978, 0.842, 7.693], [9.97, 1.032, 6.077], [5.452, 10.163, 7.793], [8.366, 7.775, 5.654], [2.477, 2.68, 10.171], [2.732, 6.909, 7.35], [2.655, 7.275, 12.068], [0.962, 0.732, 5.47], [7.223, 1.7, 17.029], [1.789, 9.592, 11.406], [2.953, 8.829, 12.27], [9.45, 2.54, 5.718], [2.49, 1.681, 7.207], [5.934, 4.92, 12.579], [7.912, 9.303, 5.995], [5.513, 10.219, 11.34], [6.265, 9.437, 10.107], [9.066, 6.73, 6.709], [6.089, 4.369, 11.066], [4.341, 6.862, 7.005], [4.889, 5.607, 6.1], [8.15, 0.253, 12.948], [9.337, 5.275, 6.027], [9.781, 3.572, 9.259], [6.608, 0.11, 12.454], [0.046, 7.358, 7.039], [2.063, 5.197, 10.678], [9.348, 4.134, 10.741], [7.828, 9.237, 7.629], [8.555, 8.964, 23.088], [7.896, 5.45, 20.937], [2.34, 2.291, 16.236], [-0.832, 0.214, 22.808], [5.887, 7.214, 24.179], [4.736, 1.964, 24.618], [3.296, 1.962, 23.098], [1.927, 8.956, 24.56], [5.876, 8.923, 20.739], [-0.517, 5.465, 24.624], [2.69, 0.806, 18.703], [4.736, 5.468, 24.618], [0.432, 1.969, 20.787], [8.162, 3.368, 18.706], [5.888, 3.715, 24.184], [1.926, 5.459, 24.572], [3.135, 9.168, 20.789], [-0.831, 3.713, 22.811], [8.553, 1.965, 23.091], [1.598, 3.695, 20.476], [1.89, 0.213, 22.613], [4.416, 3.712, 22.802], [1.927, 1.955, 24.577], [4.382, 8.92, 17.213], [8.554, 5.465, 23.087], [8.243, 0.149, 18.973], [-0.516, 1.962, 24.628], [5.61, 6.123, 14.804], [7.181, 8.652, 16.314], [0.568, 5.368, 20.37], [8.325, 1.976, 20.924], [4.322, 2.026, 19.302], [1.586, 7.087, 20.399], [9.54, 9.041, 17.129], [-0.79, 8.983, 19.278], [4.417, 7.211, 22.793], [3.299, 5.46, 23.098], [1.893, 7.2, 22.612], [7.175, 1.968, 24.556], [7.113, 7.293, 20.522], [5.822, 2.038, 20.697], [3.036, 7.212, 19.003], [0.636, 7.21, 24.197], [0.634, 3.709, 24.204], [7.144, 3.714, 22.599], [0.702, 2.811, 18.493], [0.638, 7.867, 16.461], [7.143, 0.218, 22.599], [5.884, 0.215, 24.181], [0.572, 7.625, 18.585], [1.704, 0.234, 20.545], [7.175, 8.965, 24.549], [4.066, 5.455, 18.907], [3.078, 1.87, 20.987], [6.82, 0.203, 20.477], [1.891, 3.702, 22.62], [-0.515, 8.962, 24.625], [3.3, 8.961, 23.09], [8.882, 9.336, 12.714], [0.636, 0.21, 24.199], [5.271, 0.184, 19.122], [-0.828, 7.215, 22.803], [7.133, 3.632, 20.483], [4.736, 8.964, 24.611], [7.176, 5.468, 24.551], [0.575, 8.915, 20.801], [7.146, 7.212, 22.596], [3.08, 3.668, 19.121], [3.094, 5.471, 20.939], [4.414, 0.214, 22.796], [9.509, 1.856, 19.215], [4.448, 8.727, 19.244], [1.242, 1.313, 17.384], [8.043, 7.13, 16.995], [3.83, 5.278, 17.016], [10.295, 7.823, 11.229], [6.699, 3.46, 17.233], [7.02, 3.805, 15.431], [7.123, 5.534, 17.221], [4.838, 2.553, 17.228], [8.219, 6.666, 13.824], [1.679, 9.935, 16.494], [-0.595, 1.237, 16.925], [0.333, 0.181, 18.978], [5.696, 4.022, 19.066], [3.018, 9.246, 13.842], [8.158, 0.473, 14.564], [0.138, 8.274, 14.515], [8.26, 7.492, 18.858], [9.744, 7.597, 13.058], [5.539, 6.886, 19.34], [7.097, 5.142, 14.016], [2.534, 7.483, 15.803], [8.375, 8.943, 20.95], [9.667, 6.482, 16.354], [8.181, 0.018, 16.43], [4.261, 3.426, 14.873], [3.797, 5.418, 15.026], [3.318, 9.346, 15.735]]}, "run_times": ["melt and quench of 2 cells with the learned potential PET-MAD, 64 runs (171 atoms): 2,105 to 7,622 s each on 4 vCPUs (AMD EPYC, Intel Xeon).", "r²SCAN relaxation, 127 runs (171 atoms): 131 to 678 s each on 16 vCPUs (AMD EPYC, Intel Xeon).", "HSE06 single point, 4 runs (171 atoms): 549 to 724 s each on 16 vCPUs (AMD EPYC)."]}